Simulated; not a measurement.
{"formula": "Ba4InO", "space_group": "I4_1/a", "property": "relaxed structure and formation energy", "method": {"name": "r²SCAN", "program": "dft", "known_error": "On alloys and other crystals with few anions or none in our tests, it missed measured formation enthalpies by 0.05 eV per atom and volumes by 1.5% on average. Its competing phases and elements may have used any of our builds. Put on one zero, their energies agreed within 0.13 meV per atom in nine of ten, but about one magnetic run in fifty ended in another state."}, "notes": ["A learned potential took the relaxation's first steps, and DFT finished it. No distortion of lower symmetry was looked for, except any that an order of spins or orbitals brings, so the crystal may be unstable against one.", "The hull is built from a list of measured and predicted phases of these elements, in the same method. Most of those were relaxed by a learned potential and then loosely by DFT, which in a few left the potential's cell as it was.", "The states at the Fermi level are averaged over about 0.1 eV.", "The formation energy is relative to bcc Ba, tetragonal In and O₂ molecules.", "r²SCAN can give a metal moments that are too large, or that the real one lacks, and can choose the wrong order."], "caution": "Some of these results are doubtful; see the notes after them.", "structure": {"origin_choice": 2, "cell": {"a": 7.616, "c": 18.415}, "sites": [["Ba", "16f", 0.1312, 0.0042, 0.3044], ["In", "4a", 0, 0.25, 0.125], ["O", "4b", 0, 0.25, 0.625]], "relaxed_in": "r²SCAN", "before_relaxation": {"source": "a calculated one from the Alexandria database", "space_group": "I4_1/a", "origin_choice": 2, "cell": {"a": 7.693, "c": 18.419}, "sites": [["Ba", "16f", 0.1336, 0.0043, 0.3036], ["In", "4a", 0, 0.25, 0.125], ["O", "4b", 0, 0.25, 0.625]]}}, "values": {"formation_energy_eV_per_atom": -1.085, "energy_above_hull_meV_per_atom": 82, "cohesive_energy_eV_per_atom": 3.32, "band_gap_eV": 0.0, "states_at_fermi_level_per_eV_per_atom": 0.65, "unenhanced_sommerfeld_coefficient_mJ_per_K2_per_mol_of_atoms": 1.54, "density_g_per_cm3": 4.23, "volume_Å3_per_atom": 44.51, "magnetic_order": "ferromagnetic", "kind_of_order_is_decided_in_this_method": false, "net_moment_μB_per_formula_unit": 0.92, "dimensions_of_bonding": 3, "is_polar": false, "nearest_neighbours_Å": {"Ba–O": 2.54, "Ba–In": 3.62}, "neighbours": {"Ba": "1 O at 2.54 Å and 2 In at 3.62 and 3.93 Å", "In": "8 Ba (4 at 3.62 and 4 at 3.93 Å) [triangular dodecahedron]", "O": "4 Ba at 2.54 Å [OBa₄ tetrahedron, angles 105 to 118°]"}, "lowest_mixture_of_other_formulas": [{"formula": "Ba3InO", "space_group": "Pm-3m", "share_of_atoms": 0.833, "formation_energy_eV_per_atom": -1.4, "structure_is_from": "OQMD"}, {"formula": "Ba", "share_of_atoms": 0.167}], "energy_above_that_mixture_meV_per_atom": 82}, "notes_on_the_results": {"notes": ["A rougher run with slight opposed spins ended close enough in energy to parallel spins that those may not be the lowest, so the kind of order isn't decided.", "Another structure of this formula, one from Alexandria in space group Cmcm, lies 53 meV per atom below the crystal. That structure has a formation energy of −1.138 eV per atom and 37.8 Å³ per atom, and is listed with 12 atoms in its primitive cell. On its own mesh of k-points, that structure's gap is zero in r²SCAN (a full calculation may find another magnetic order)."]}, "run_times": {"relaxation_and_ground_state": ["The learned potential PET-MAD, first guess at the structure, which DFT may not use (12 atoms): 9 s on 4 vCPUs (AMD EPYC).", "r²SCAN single point, 2 runs (12 atoms): 9 s (75 k-points, light settings) and 25 s (3×3×3 k-mesh, spin-polarised) on 4 vCPUs (AMD EPYC).", "r²SCAN single point, 5 runs (spin-polarised, light settings): from 10 s (12 atoms, 128 k-points) to 72 s (24 atoms, 64 k-points) on 16 vCPUs (AMD EPYC), summing to 2.0 min.", "r²SCAN relaxation, 3 runs (12 atoms): from 14 s (200 k-points, 3 steps) to 31 s (200 k-points, spin-polarised, 2 steps) on 16 vCPUs (AMD EPYC), summing to 69 s.", "r²SCAN single point with band energies (12 atoms, 200 k-points, bands at 83 k-points, spin-polarised): 49 s on 16 vCPUs (AMD EPYC).", "Together these used 66 vCPU-minutes."]}}